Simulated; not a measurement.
{"formula": "Ba2Ag2In3", "space_group": "C2/m", "property": "orbital make-up of the electronic states", "method": {"name": "r²SCAN, with Löwdin's projections of the states", "program": "our DFT code", "known_error": "In our tests on 61 crystals, our DFT code and VASP agreed within 0.05 eV on a centre and 1 point on a share nine times in ten, but another choice of orbitals often changes a share by 10 to 60% of itself, and typically moves a centre by 0.1 eV, or by 0.3 for an early metal's d and 0.7 for a metal's p."}, "notes": ["Our DFT code projects the states on free atoms' orbitals, made orthogonal by Löwdin's method, and our own script averages over energy, so counts and shares are approximate.", "A shell's centre is the mean energy of the middle 80% of its filled states, over all its element's atoms, and its marks are the means around their 10% and 90% points. Its count includes its share of the bonds, so a formally empty shell has one too.", "Energies are from the Fermi level, and states are counted down to −12 eV, or −17 for Ba 5p, In 5s and In 5p. A shell may have gaps between its marks, so its centre is a mean and needn't be a level. Weight in a distant band can pull a mark far out, and the centre too.", "Densities of states are of both spins, and are converged to about 5%, except beside narrow peaks and in dips. Those at the Fermi level are averaged over about 0.1 eV, so beside a steep edge they take in its tail.", "The rest of the states lies in shells that aren't named, such as most elements' outer s, or in no orbital, as between the atoms. Most metals' empty p shells aren't projected on, so their neighbours' counts and shares take in part of that weight.", "The empty d shell of Ba is projected on for the shares, and not for the counts.", "The d shell of Ba is wide enough to take in part of the neighbours' states, so its weight at the Fermi level can be too high.", "These states are calculated without spin–orbit coupling, which would split Ba 5p and In 5p."], "values": {"filled_shells": {"Ba 5p": {"electrons_per_atom": 6.0, "centre_eV": -14.25, "lower_mark_eV": -14.6, "upper_mark_eV": -14.1}, "Ag 4d": {"electrons_per_atom": 9.8, "centre_eV": -5.14, "lower_mark_eV": -5.8, "upper_mark_eV": -4.6}, "In 5s": {"electrons_per_atom": 1.4, "centre_eV": -5.39, "lower_mark_eV": -7.6, "upper_mark_eV": -1.8}, "In 5p": {"electrons_per_atom": 2.6, "centre_eV": -2.25, "lower_mark_eV": -6.5, "upper_mark_eV": -0.4}}, "states_at_the_fermi_level_per_eV_per_atom": 0.52, "mean_states_per_eV_per_atom_in_ranges_from_the_fermi_level": {"−1.5 to 0 eV": 0.51, "−0.3 to 0 eV": 0.5, "0 to 0.3 eV": 0.53, "0 to 1.5 eV": 0.58}, "shares_at_the_fermi_level_percent": {"In 5p": 40, "Ba 5d": 38, "In 5s": 5, "Ag 4d": 3, "the rest": 13}, "states_at_the_fermi_level_per_eV_per_atom_of_its_element": {"Ba 5d": 0.7, "Ag 4d": 0.059, "In 5s": 0.066, "In 5p": 0.49}}, "structure": {"cell": {"a": 12.328, "b": 4.695, "c": 8.444, "beta": 122.01}, "sites": [["Ba", "4i", 0.3702, 0, 0.238], ["Ag", "4i", 0.3671, 0, 0.804], ["In", "2a", 0, 0, 0], ["In", "4i", 0.1467, 0, 0.4375]], "relaxed_in": "r²SCAN", "starting_structure": "a calculated one from the Alexandria database"}, "ground_state": {"method": "r²SCAN", "program": "our DFT code", "energy_above_hull_meV_per_atom": 91, "magnetic_order": "none"}, "notes_on_the_results": {"notes": ["Within 1.5 eV of the Fermi level the density of states, per eV and atom and averaged over about 0.1 eV, is highest (0.72) at +1.20 eV. Within 1.5 eV of the Fermi level it is lowest (0.41) at −1.25 eV."]}, "run_times": {"this_property": ["Our DFT code, r²SCAN single point with density of states, 2 runs (7 atoms, 9×9×9 k-mesh, 16×16×16 k-mesh for the density of states): 59 to 72 s each on 16 vCPUs (AMD EPYC).", "Of these, the runs added for the analysis of the shells (methods run: r²SCAN) used 16 vCPU-minutes.", "Of these, the runs added for the analysis of the Fermi level (methods run: r²SCAN) used 19 vCPU-minutes.", "A calculation may also rest on runs that weren't added for it."]}}